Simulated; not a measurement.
{"formula": "SrIn3Ga", "space_group": "I4mm", "property": "plasma frequency and Fermi velocity", "method": {"name": "r²SCAN", "program": "The DFT code and BoltzTraP2 26.3.1", "known_error": "In our tests on 28 metals, its plasma frequencies missed the measured ones by 13% in the median and were mostly too high, most of all in the magnets Fe and FeSn, at 1.7 and 2.6 times the measured."}, "notes": ["BoltzTraP2 interpolated the bands from 14850 irreducible k-points. The sums over the Fermi surface are at 300 K, without spin–orbit coupling. The plasma frequency is Drude's, unscreened. All electrons are taken to have one mean free path λ, which isn't calculated. Correlations that make electrons heavier are left out."], "structure": {"cell": {"a": 4.801, "c": 11.68}, "sites": [["Sr", "2a", 0, 0, 0], ["In", "2a", 0, 0, 0.3883], ["In", "4b", 0, 0.5, 0.2411], ["Ga", "2a", 0, 0, 0.614]], "relaxed_in": "r²SCAN", "starting_structure": "a calculated one from the Alexandria database"}, "values": {"plasma_frequency_eV": 4.21, "rms_fermi_velocity_1e5_m_per_s": 9.4, "resistivity_times_mean_free_path_1e-16_ohm_m2": 27.9, "lowest_plasma_frequency_eV": 2.79, "highest_plasma_frequency_eV": 4.77, "resistivity_times_mean_free_path_along_best_axis_1e-16_ohm_m2": 22.4, "resistivity_times_mean_free_path_along_worst_axis_1e-16_ohm_m2": 54.1}, "ground_state": {"method": "r²SCAN", "program": "dft", "energy_above_hull_meV_per_atom": 8, "magnetic_order": "none"}, "notes_on_the_results": {"notes": ["The plasma frequency is 4.77 eV in the ab plane and 2.79 along c, with a root mean square of 4.21. On their own k-mesh, these sums have 0.21 states per eV and atom at the Fermi level.", "The resistivity times λ is 22.4 × 10⁻¹⁶ Ω m² in the ab plane and 54.1 along c, with a harmonic mean of 27.9."]}, "run_times": {"this_property": ["r²SCAN single point with band energies, 2 runs (5 atoms, 400 k-points): 14 s (bands at 65 k-points) and 17 s (bands at 153 k-points) on 4 vCPUs (AMD EPYC).", "r²SCAN single point with band energies, 15 runs (5 atoms, 400 k-points): from 8 s (bands at 320 k-points) to 46 s (bands at 3,451 k-points) on 16 vCPUs (AMD EPYC), summing to 6.5 min.", "BoltzTraP2, band interpolation and Boltzmann transport, 5 runs (5 atoms, 4 bands): from 10 s (65 irreducible k-points) to 62 s (2,616 irreducible k-points) on 4 vCPUs (AMD EPYC), summing to 1.9 min.", "BoltzTraP2, band interpolation and Boltzmann transport, 2 runs (5 atoms, 4 bands): 3.9 min (6,902 irreducible k-points) and 22 min (14,850 irreducible k-points) on 32 vCPUs (AMD EPYC).", "Together these used 16 vCPU-hours."]}}